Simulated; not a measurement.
{"formula": "BaSrZnSe3", "space_group": "Pnma", "property": "spin–orbit splittings at the band edges", "method": {"name": "r²SCAN with spin–orbit coupling", "program": "dft", "known_error": "In our tests on 11 semiconductors with no atom heavier than tellurium, r²SCAN's split-off energies were typically 5% under the measured ones (in Carrier and Wei, arXiv:cond-mat/0403409), while its gaps are usually too narrow, and its spin splittings have had only one test against measurement (Sakano et al., arXiv:1205.3005)."}, "notes": ["The bands, and so the gap, were made self-consistent with spin–orbit coupling, with no atom moved.", "The crystal has an inversion, which with time reversal keeps every level twofold, so no band's spins are split.", "The remaining notes are on the crystal's structure and ground state.", "The gap in r²SCAN+rVV10 is typically 20 to 30% too narrow, by our tests."], "structure": {"cell": {"a": 8.94, "b": 4.248, "c": 17.632}, "sites": [["Ba", "4c", 0.2436, 0.25, 0.0415], ["Sr", "4c", 0.077, 0.25, 0.7826], ["Zn", "4c", 0.1355, 0.25, 0.363], ["Se", "4c", 0, 0.25, 0.6025], ["Se", "4c", 0.1852, 0.25, 0.2267], ["Se", "4c", 0.3821, 0.25, 0.4215]], "relaxed_in": "r²SCAN+rVV10", "starting_structure": "a calculated one from the Open Quantum Materials Database"}, "values": {"r²SCAN_gap_without_the_coupling_eV": 2.33, "r²SCAN_gap_with_the_coupling_eV": 2.22, "valence_top_at": "Γ", "conduction_bottom_at": "Γ", "valence_spin_splitting_meV": 0, "valence_spin_splitting_coefficient_α_eV_Å": 0, "conduction_spin_splitting_meV": 0, "conduction_spin_splitting_coefficient_α_eV_Å": 0}, "ground_state": {"method": "r²SCAN+rVV10", "program": "dft", "energy_above_hull_meV_per_atom": 16, "magnetic_order": "none"}, "notes_on_the_results": {"notes": ["Without the coupling, neither edge is a threefold level that lies clear of the other bands, so no split-off energy is given."]}, "run_times": {"this_property": ["r²SCAN single point (24 atoms, 16 k-points): 23 s on 4 vCPUs (AMD EPYC).", "r²SCAN single point (24 atoms, 72 k-points): 18 s on 16 vCPUs (AMD EPYC).", "r²SCAN single point with band energies (24 atoms, 16 k-points, bands at 32 k-points): 17 s on 16 vCPUs (AMD EPYC).", "r²SCAN single point with band energies (24 atoms, 16 k-points, bands at 4 k-points): 24 s on 4 vCPUs (AMD EPYC).", "r²SCAN+SOC single point with band energies (24 atoms, 16 k-points, with a search for the band edges over many further k-points): 34 s on 16 vCPUs (AMD EPYC).", "Together these used 22 vCPU-minutes."]}}